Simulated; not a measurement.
{"formula": "MgCd2S3", "space_group": "Imm2", "property": "piezoelectric response", "method": {"name": "r²SCAN, from the Berry phases and stresses of strained cells, the Born charges and the vibrations at Γ, at 0 K", "program": "dft", "known_error": "In our tests of r²SCAN on three crystals like wurtzite, d₃₃ was 2 to 20% from the measured one, and a soft crystal's coefficients, or those whose electrons' and atoms' parts largely cancel, can be much further off."}, "notes": ["The coefficients are the independent ones of one domain, in Voigt's notation, with x along a and y in the plane of a and b. e is for a held strain, and d for a free crystal.", "The remaining notes are on the crystal's structure and ground state.", "The gap in r²SCAN is typically 20 to 30% too narrow, by our tests."], "structure": {"cell": {"a": 4.107, "b": 12.308, "c": 5.796}, "sites": [["Mg", "2a", 0, 0, 0], ["Cd", "4d", 0, 0.3347, 0.0031], ["S", "2b", 0, 0.5, 0.2676], ["S", "4d", 0, 0.162, 0.2444]], "relaxed_in": "r²SCAN", "starting_structure": "a calculated one from the Alexandria database"}, "values": {"largest_longitudinal_e_C_per_m2": 0.35, "largest_longitudinal_d_pC_per_N": 6.5, "largest_shear_d_pC_per_N": 11.3, "size_of_hydrostatic_d_pC_per_N": 0.0, "largest_longitudinal_g_mV_m_per_N": 87.7, "largest_thickness_coupling_k2_percent": 1.8, "largest_shear_thickness_coupling_k2_percent": 4.6, "largest_clamped_film_e31f_C_per_m2": 0.34, "largest_harvesting_figure_GPa": 1.6, "e_C_per_m2": {"e15": -0.29, "e24": 0.3, "e31": -0.31, "e32": 0.3, "e33": 0.01}, "d_pC_per_N": {"d15": -10.5, "d24": 11.1, "d31": -5.9, "d32": 5.3, "d33": 0.6}, "elastic_constants_GPa": {"C11": 91.2, "C12": 36.5, "C13": 53.8, "C22": 91.1, "C23": 53.3, "C33": 72.8, "C44": 27.3, "C55": 27.4, "C66": 10.1}}, "ground_state": {"method": "r²SCAN", "program": "dft", "energy_above_hull_meV_per_atom": 12, "magnetic_order": "none"}, "notes_on_the_results": {"notes": ["The longitudinal e is largest in size along (x, y, z) = (0.00, 0.81, 0.58), at +0.35 C/m². Of that, −0.62 comes from the electrons with the atoms held, and +0.97 from the atoms' shifts.", "A plate's most nearly longitudinal thickness vibration has a coupling k² of up to 1.8%, with the plate's normal along (x, y, z) = (0.00, 0.81, 0.58). Along it, the static permittivity with the cell held is 7.9, and the stiffness against stretching is 97 GPa. A shear thickness vibration's k² is up to 4.6%, with the normal along b. Its motion is along (x, y, z) = (0.00, 0.00, 1.00), with an e of 0.30 C/m² in size and a stiffness at zero field of 27.3 GPa. The static permittivity along that normal is 7.9.", "In a film that its substrate holds in the plane, the transverse coefficient e₃₁,f, which is the charge on its faces for a stretch in the plane, is up to 0.34 C/m² in size, with the film's normal along (x, y, z) = (0.00, 0.81, 0.58). With that normal, e₃₁,f is −0.34 C/m² for a stretch along (x, y, z) = (1.00, 0.00, 0.00), against −0.32 for one across that. Of the −0.34, +0.58 comes from the electrons with the atoms held, and −0.92 from the atoms' shifts. The harvesting figure e₃₁,f²/ε is up to 1.6 GPa, with the normal along (x, y, z) = (0.00, 0.81, 0.58), where the film's relative permittivity is 8.1.", "In size, the largest longitudinal d is 6.5 pC/N, along (x, y, z) = (0.00, 0.81, 0.59). The largest voltage coefficient g of a plate with electrodes on its faces, which is d over the free crystal's permittivity, both along its normal, is 87.7 mV m/N, along (x, y, z) = (0.00, 0.81, 0.59). The largest shear coefficient of any cut is 11.3 pC/N in size, with the field along c, and the shear in the plane normal to the field. The hydrostatic coefficient, which is the polarisation that an equal pressure on all sides gives, is 0.0 pC/N in size. For a field along the polar axis, in whichever sense gives the larger result, the least of the three principal strain coefficients is −5.3 pC/N."]}, "run_times": {"this_property": ["r²SCAN DFPT Γ-point phonons, permittivity and Born charges with their ground state (6 atoms, 120 k-points, further k-points of its own for the field's response): 30 s on 16 vCPUs (AMD EPYC).", "r²SCAN single point with Berry-phase polarisation, 7 runs (6 atoms, 6×6×6 k-mesh): 13 to 34 s each on 4 vCPUs (AMD EPYC), summing to 2.1 min.", "Together these used 16 vCPU-minutes."]}}